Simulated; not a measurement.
{"formula": "SrBiVO5", "space_group": "P-1", "property": "relaxed structure and formation energy", "method": {"name": "r²SCAN", "program": "dft", "known_error": "On oxides and halides in our tests, it missed measured formation enthalpies by 0.07 eV per atom and volumes by 1% on average. Its competing phases and elements may have used any of our builds. Put on one zero, their energies agreed within 0.13 meV per atom in nine of ten, but about one magnetic run in fifty ended in another state."}, "notes": ["The values with spin–orbit coupling rest on a further run, with no atom moved. All the others leave it out. In our tests on four compounds of Pb, formation energies lay 0.12 eV per atom below measured enthalpies on average without the coupling, and 0.03 below with it.", "The hull is built from a list of measured and predicted phases of these elements, in the same method. Most of those were relaxed by a learned potential and then loosely by DFT, which in a few left the potential's cell as it was.", "In our tests the cohesive energies of 22 transition metals missed by 0.4 eV per atom on average, and a compound carries its elements' errors in proportion.", "Without spin–orbit coupling, which lowers free atoms of Tl, Pb, Bi and Po, the cohesive energy is too high.", "A label such as O1 counts that element's sites, in the structure's order.", "The formation energy is relative to fcc Sr (ferromagnetic in r²SCAN, unlike the real metal; the moments lower that metal by about 8 meV per Sr atom), rhombohedral Bi, bcc V and O₂ molecules.", "Our list of phases has no other structure of this formula, so none was compared."], "structure": {"cell": {"a": 5.826, "b": 7.067, "c": 7.164, "alpha": 105.28, "beta": 111.26, "gamma": 99.52}, "sites": [["Sr", "2i", 0.1853, 0.1131, 0.326], ["Bi", "2i", 0.4112, 0.7475, 0.9697], ["V", "2i", 0.1801, 0.6568, 0.3711], ["O", "2i", 0.0464, 0.4059, 0.2026], ["O", "2i", 0.0482, 0.2255, 0.6301], ["O", "2i", 0.2596, 0.9976, 0.9698], ["O", "2i", 0.3714, 0.6718, 0.6255], ["O", "2i", 0.3863, 0.8029, 0.3047]], "relaxed_in": "r²SCAN", "before_relaxation": {"source": "a calculated one from the Open Quantum Materials Database", "space_group": "P-1", "cell": {"a": 5.649, "b": 7.004, "c": 7.132, "alpha": 107.6, "beta": 112.38, "gamma": 95.87}, "sites": [["Sr", "2i", 0.1897, 0.1257, 0.3322], ["Bi", "2i", 0.4411, 0.7478, 0.9799], ["V", "2i", 0.1626, 0.6516, 0.3465], ["O", "2i", 0.048, 0.397, 0.1707], ["O", "2i", 0.0909, 0.2288, 0.6689], ["O", "2i", 0.2564, 0.9995, 0.9777], ["O", "2i", 0.3432, 0.6639, 0.6109], ["O", "2i", 0.3895, 0.8046, 0.3035]]}}, "values": {"formation_energy_eV_per_atom": -2.526, "energy_above_hull_meV_per_atom": 0, "cohesive_energy_eV_per_atom": 5.39, "band_gap_eV": 3.17, "gap_is_direct": false, "least_direct_gap_eV": 3.31, "density_g_per_cm3": 5.59, "volume_Å3_per_atom": 15.86, "magnetic_order": "none", "formation_energy_with_spin_orbit_eV_per_atom": -2.47, "band_gap_with_spin_orbit_eV": 3.09, "least_direct_gap_with_spin_orbit_eV": 3.23, "dimensions_of_bonding": 3, "is_polar": false, "nearest_neighbours_Å": {"V–O": 1.68, "Bi–O": 2.1, "Sr–O": 2.51}, "neighbours": {"Sr": "8 O at 2.51 to 2.73 Å", "Bi": "5 O at 2.10 to 2.40 Å", "V": "4 O (1 at 1.68, 2 at 1.72 and 1 at 1.73 Å) [VO₄ tetrahedron, angles 104 to 114°]", "O1 and O4": "1 V at 1.72 Å, 1 Bi at 2.30 to 2.40 Å and 1 Sr at 2.59 to 2.62 Å", "O2": "1 V at 1.68 Å and 2 Sr at 2.56 and 2.70 Å", "O3": "2 Bi at 2.10 and 2.23 Å (104° apart) and 2 Sr at 2.51 and 2.68 Å", "O5": "1 V at 1.73 Å, 1 Bi at 2.39 Å and 2 Sr at 2.65 and 2.73 Å"}, "shortest_distances_of_other_pairs_Å": {"Sr–V": 3.32, "Bi–Bi": 3.41, "Bi–V": 3.6, "Sr–Bi": 3.8}, "lowest_mixture_of_other_formulas": [{"formula": "Sr2Bi3V3O14", "space_group": "P-1", "share_of_atoms": 0.485, "formation_energy_eV_per_atom": -2.411, "structure_is_from": "the Materials Project"}, {"formula": "Sr3V2O8", "space_group": "R-3m", "share_of_atoms": 0.35, "formation_energy_eV_per_atom": -3.125, "structure_is_from": "the Materials Project"}, {"formula": "Bi24V2O41", "space_group": "P222", "share_of_atoms": 0.164, "formation_energy_eV_per_atom": -1.446, "structure_is_from": "the Materials Project"}], "energy_above_that_mixture_meV_per_atom": -22}, "notes_on_the_results": {"notes": ["DFT reaches this structure both by itself and after a learned potential has taken the relaxation's first steps. No distortion of lower symmetry was looked for, except any that an order of spins or orbitals brings, so the crystal may be unstable against one.", "Through its 8 O, Sr shares edges with 3 Sr, 3 Bi and 2 V, and corners with 2 Bi and 2 V. Through its 5 O, Bi shares edges with 3 Sr and 1 Bi, and corners with 2 Sr and 3 V. Through its 4 O, V shares edges with 2 Sr, and corners with 2 Sr and 3 Bi.", "No moments survive from a start with parallel spins.", "The band gap is indirect, from the zone-boundary point k = (0.5, 0, 0) to a point near k = (−0.34, 0.18, 0.34). The least direct gap lies at the zone-boundary point k = (0.5, 0, −0.5). Here k is in the reciprocal axes of the conventional cell.", "Without spin–orbit coupling, a wide gap in r²SCAN of an oxide of Bi is typically within about 10% of the measured edge of absorption."]}, "run_times": {"relaxation_and_ground_state": ["The learned potential PET-OMat, first guess at the structure, which DFT may not use (16 atoms): 14 s on 4 vCPUs (AMD EPYC).", "r²SCAN single point, 4 runs (16 atoms): from 15 s (36 k-points, spin-polarised) to 32 s (48 k-points, spin-polarised) on 4 vCPUs, summing to 83 s.", "r²SCAN relaxation, 2 runs (16 atoms, 36 k-points): 17 s (7 steps) and 61 s (8 steps) on 4 vCPUs (AMD EPYC).", "r²SCAN single point with band energies, 2 runs (16 atoms, 36 k-points): 11 s (bands at 59 k-points) and 15 s (bands at 155 k-points) on 16 vCPUs (AMD EPYC).", "r²SCAN+SOC single point with band energies (16 atoms, 36 k-points, bands at 15 k-points): 18 s on 16 vCPUs (AMD EPYC).", "Together these used 23 vCPU-minutes."]}}